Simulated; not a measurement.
{"formula": "Ca2B6O11", "space_group": "P2_1/c", "property": "point defect", "of": {"defect": "La on Ca's site", "site": ["Ca", "4e", 0.0251, 0.0085, 0.2814]}, "method": {"name": "r²SCAN supercell at one k-point, searched from several starting structures in PBEsol, corrected for its size, and set against HSE06's band edges", "program": "VASP 6.6.1, with our DFT code for the band edges and the permittivity, and pydefect 0.10.1 for the correction"}, "notes": ["This La has its usual valence at a charge of +1, so at −1 and −2 the last electrons may be trapped on the host's atoms beside it. Only the nearest neighbours are listed, so longer bonds may be left out.", "The remaining notes are on the crystal's structure and ground state.", "The gap in r²SCAN is typically 20 to 30% too narrow, by our tests."], "caution": "Some of these results are doubtful; see the notes after them.", "structure": {"cell": {"a": 8.568, "b": 10.724, "c": 8.631, "beta": 111.31}, "sites": [["Ca", "4e", 0.0251, 0.0085, 0.2814], ["Ca", "4e", 0.4157, 0.1615, 0.6406], ["B", "4e", 0.0092, 0.2495, 0.9881], ["B", "4e", 0.196, 0.237, 0.3073], ["B", "4e", 0.24, 0.6157, 0.6212], ["B", "4e", 0.2852, 0.6554, 0.1006], ["B", "4e", 0.287, 0.0635, 0.9599], ["B", "4e", 0.4163, 0.08, 0.267], ["O", "4e", 0.0709, 0.1988, 0.1543], ["O", "4e", 0.0803, 0.6527, 0.6261], ["O", "4e", 0.1142, 0.6351, 0.0287], ["O", "4e", 0.1437, 0.195, 0.4448], ["O", "4e", 0.2199, 0.5506, 0.463], ["O", "4e", 0.2239, 0.1241, 0.8075], ["O", "4e", 0.326, 0.5352, 0.7647], ["O", "4e", 0.3458, 0.7264, 0.6376], ["O", "4e", 0.362, 0.1803, 0.3462], ["O", "4e", 0.3983, 0.5582, 0.1378], ["O", "4e", 0.3997, 0.1189, 0.0959]], "relaxed_in": "r²SCAN", "starting_structure": "a calculated one from the Materials Project"}, "values": {"stable_charges": null, "transition_levels": null, "formation_energy_with_fermi_level_at_valence_band_top_eV": null, "formation_energy_with_fermi_level_in_mid_gap_eV": null}, "ground_state": {"method": "r²SCAN", "program": "our DFT code", "energy_above_hull_meV_per_atom": 0, "magnetic_order": "none"}, "notes_on_the_results": {"notes": ["Charges from +1 to −3 were calculated, in a supercell of 76 atoms whose images lie 8.6 Å apart. There, at one mean-value k-point, away from Γ, VASP relaxed 20 defect structures with PBEsol, and then, with r²SCAN, the best at each charge that the defect held. A relaxation stops, often at its first step in the second functional, once it is predicted to gain under 4 meV more in the first or 8 meV in the second, and that gain is counted. One that runs out of steps may have up to 50 meV left. The size correction (after Kumagai and Oba) uses a static permittivity of 6.6 to 7.3 by axis. Of two sites it is on the one that is lowest at a charge of +1, by 0.29 eV in PBEsol. Its other charges were started only there, and on another site its levels may differ.", "The band edges are HSE06's, by our DFT code, 7.5 eV apart. Aligned by the mean electrostatic potential, HSE06's valence-band top lies 0.86 eV below r²SCAN's, and its conduction-band bottom 0.35 eV above r²SCAN's, whose gap is 6.31 eV with the supercell's settings. Unless it is said below, a deep level stays put while those edges move, so its depth changes by that edge's shift.", "The defect's levels aren't settled, since at a charge of −3 the whole cell rearranged. Started from the same rearrangement, the perfect supercell gains nothing that matters in PBEsol, so the rearrangement is the defect's own, and reaches too far for this cell.", "The study goes on without counting those runs of the defect, so none of the numbers below is settled. That leaves no calculated state at a charge of −3, though one there may be stable. It may lie far lower, so any formation energy below may be far too high, and any charge beyond those that were calculated is a guess. As the Fermi level rises through the gap, the defect's charge goes from +1 to −1, then −2. (+1/−1) lies 5.33 eV above the valence-band top and 2.19 eV below the conduction-band bottom. It takes more than one electron at once (negative U), and there the charge 0 lies 0.53 eV higher. (−1/−2) lies 6.33 eV above the valence-band top and 1.19 eV below the conduction-band bottom. A missing state could only deepen the donor level.", "At a charge of +1, it has 8 O at 2.40 to 2.68 Å and 2 B at 2.87 to 2.96 Å, where Ca had 8 O at 2.34 to 2.72 Å and 2 B at 2.83 Å. At a charge of −1, it has 7 O at 2.23 to 2.75 Å and 1 B at 3.02 Å, where Ca had 8 O at 2.34 to 2.72 Å and 2 B at 2.83 Å (of which 1 B is now 3.52 Å away and 1 O is now 2.96 Å away), and lies 0.4 Å off the site, and one B atom has moved 1.4 Å away from the defect's site. At a charge of −2, with one unpaired electron and 60% of the atoms' spin on one B, it has 7 O at 2.20 to 2.79 Å and 1 B at 3.00 Å, where Ca had 8 O at 2.34 to 2.72 Å and 2 B at 2.83 Å (of which 1 B is now 3.57 Å away and 1 O is now 2.96 Å away), and lies 0.4 Å off the site, and one B atom has moved 1.4 Å away from the defect's site.", "Formation energy, not settled: 0.43 eV with the Fermi level in mid-gap (−3.33 eV at the valence-band top and −1.39 eV at the conduction-band bottom), under the conditions of growth that favour the defect most, with chemical potentials, counted from the elements at 0 K, of −3.79 eV for La and −3.05 eV for Ca, in equilibrium with solid CaB₂O₄ from the Materials Project, solid B₆O from the Materials Project and solid CaLa₂B₁₀O₁₉ from the Materials Project. Where the energy is below zero, the defect would form until it had moved the Fermi level.", "At a charge of −2 the defect can capture a hole from the valence-band top, which frees 6.33 eV. Its luminescence isn't settled, since its levels aren't, so these numbers are only for information. The atoms then move, by 2.6 amu^½ Å in mass-weighted distance, and give 1.15 eV to phonons, so the emission peaks at 5.17 eV. Of that relaxation, 0.35 eV is the correction for the cell's size, mostly for the ions' polarisation beyond it. The motion and its forces are only those within the cell. By the forces that set off that motion, the phonons' mean energy is 115 meV, and so the Huang–Rhys factor is 10. That makes the band 0.86 eV wide at half its height in the cold, and 0.87 eV at 300 K. The two states' parabolas cross 5.8 eV up, which is the classical barrier to capture without light. Any error in HSE06's gap passes into these energies.", "At a charge of −3 at least one starting structure didn't settle, or rearranged the whole cell, and is left out. Where La has a partly filled d or f shell, its levels are less sure, since r²SCAN misplaces such a shell.", "These further numbers aren't settled. A state at a charge of −3 isn't counted, since the whole cell rearranged. If it is counted, then by r²SCAN's own states, at +1, 0, −1, −2 and −3, (−1/−3) lies 1.50 eV below the conduction-band bottom."], "on_the_method": {"known_error": "Twenty donors' levels were 0.15 eV from measured ones on average, but the seven deeper than 0.1 eV were 0.4 off and the worst 1.4; formation energies were 0.5 eV off for Schottky and Frenkel pairs, nearly all in halides, and a like calculation of neutral oxygen vacancies was 0.8 eV off."}}, "run_times": {"this_property": ["Our DFT code, r²SCAN single point (76 atoms, 16 k-points): 23 s on 16 vCPUs (Intel Xeon).", "Our DFT code, HSE06 single point (76 atoms, 8 k-points): 2.4 min on 32 vCPUs (Intel Xeon).", "Our DFT code, r²SCAN single point with band energies (76 atoms, 36 k-points, bands at 4 k-points): 23 s on 16 vCPUs (Intel Xeon).", "Our DFT code, r²SCAN DFPT Γ-point phonons, permittivity and Born charges with their ground state (76 atoms, 16 k-points, further k-points of its own for the field's response): 12 min on 16 vCPUs (Intel Xeon).", "pydefect, finite-size charge corrections, 23 runs: 2 to 3 s each on 4 vCPUs (AMD EPYC), summing to 56 s.", "Its runs, timed or not, include those on the perfect crystal, and any on an element, but not those behind its hull of competing phases."]}}